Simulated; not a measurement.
{"formula": "Mg30SnVO32", "space_group": "P4/mmm", "property": "effective masses", "method": {"name": "r²SCAN+U without spin–orbit coupling or phonons, as the bare bands' conductivity masses, averaged over each edge's carriers at 300 K", "program": "The DFT code and BoltzTraP2 26.3.1"}, "notes": ["A carrier's mass is the harmonic mean over directions.", "The distance to the next band is the least at one k-point, among the states within 0.1 eV of the edge.", "A density-of-states mass is that of one band with both spins which would hold as many carriers.", "The moments are held in their order, which a real crystal may have lost at 300 K. Another order, even of nearly the same energy, can halve or double a heavy mass.", "The calculated cell is nearly 32 copies of a smaller one. That folds the bands, so the next band can be the same one, brought from another wavevector.", "These masses can depend strongly on the U, and with the same U two codes differed by a quarter in one of our tests. Real carriers in such a crystal may hop as small polarons, which are left out.", "The remaining notes are on the crystal's structure and ground state.", "In our tests on oxides, the gap in r²SCAN with a U missed measured ones by 0.5 eV on average, and was about as often too wide as too narrow.", "r²SCAN+U can choose the wrong magnetic order, or give one to a crystal that really has none."], "caution": "Some of these results are doubtful; see the notes after them.", "structure": {"cell": {"a": 8.505, "c": 8.501}, "sites": [["Mg", "1a", 0, 0, 0], ["Mg", "1c", 0.5, 0.5, 0], ["Mg", "2e", 0, 0.5, 0.5], ["Mg", "2f", 0, 0.5, 0], ["Mg", "4j", 0.2505, 0.2505, 0], ["Mg", "4k", 0.2539, 0.2539, 0.5], ["Mg", "8s", 0.2544, 0, 0.2456], ["Mg", "8t", 0.25, 0.5, 0.2491], ["Sn", "1b", 0, 0, 0.5], ["V", "1d", 0.5, 0.5, 0.5], ["O", "2g", 0, 0, 0.2293], ["O", "2h", 0.5, 0.5, 0.2453], ["O", "4i", 0, 0.5, 0.246], ["O", "4l", 0.2533, 0, 0], ["O", "4m", 0.2703, 0, 0.5], ["O", "4n", 0.2507, 0.5, 0], ["O", "4o", 0.2484, 0.5, 0.5], ["O", "8r", 0.2499, 0.2499, 0.2504]], "relaxed_in": "r²SCAN+U (U = 1 eV on V)", "starting_structure": "a calculated one from the Materials Project"}, "values": {"electron_mass_mₑ": 0.62, "electron_masses_by_direction_mₑ": {"in the ab plane": 0.63, "along c": 0.61}, "electron_density_of_states_mass_mₑ": 0.42, "effective_density_of_conduction_states_at_300_K_per_cm3": 6.9e+18, "distance_to_the_next_conduction_band_of_its_spin_eV": 1.01, "distance_to_the_conduction_bottom_of_the_other_spin_eV": 0.05, "hole_mass_mₑ": 4.1, "hole_masses_by_direction_mₑ": {"in the ab plane": 2.9, "along c": 25}, "hole_density_of_states_mass_mₑ": 3.2, "effective_density_of_valence_states_at_300_K_per_cm3": 1.4e+20, "distance_to_the_next_valence_band_of_its_spin_eV": 0.31, "distance_to_the_valence_top_of_the_other_spin_eV": 0.1}, "ground_state": {"method": "r²SCAN+U", "program": "dft", "energy_above_hull_meV_per_atom": 76, "magnetic_order": "ferromagnetic", "kind_of_order_is_decided_in_this_method": false}, "notes_on_the_results": {"notes": ["The remaining notes are on the crystal's structure and ground state.", "The magnetic order is undecided, since the lowest states are too close to rank with confidence. The spins lie 8.5 Å or more apart and hardly couple, so they would be paramagnetic at all but the lowest temperatures.", "The gap depends on the order: in r²SCAN+U and on the same k-points, another state, with opposed spins and no net moment, has a gap that is 0.07 eV wider."], "on_the_method": {"known_error": "We have no test on magnets or on bands as narrow as its holes', whose masses depend strongly on the functional and the U, and whose real carriers often hop as small polarons."}}, "run_times": {"this_property": ["r²SCAN+U single point with band energies, 5 runs (64 atoms, 54 k-points, spin-polarised): from 51 s (bands at 18 k-points) to 9.5 min (bands at 320 k-points) on 16 vCPUs, summing to 21 min.", "BoltzTraP2, band interpolation and Boltzmann transport (64 atoms, 7 bands, 172 irreducible k-points): 4 s on 4 vCPUs (AMD EPYC).", "Together these used 5.6 vCPU-hours."]}}